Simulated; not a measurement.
{"formula": "Na2Ag2TiS4", "space_group": "I-42m", "property": "band gap under pressure", "method": {"name": "r²SCAN+rVV10, from cells of slightly less and more volume with the shape and atoms relaxed, at 0 K", "program": "dft", "known_error": "In our tests of r²SCAN on nine mostly stiff crystals without moments, the gap's dE/d ln V was on average 1.0 eV from the measured one and its dE/dP 7 meV per GPa, though a soft crystal's error per GPa can be many times that."}, "notes": ["The remaining notes are on the crystal's structure and ground state.", "r²SCAN+rVV10 puts Cu's and Ag's filled d levels too high, so such a compound's gap is typically 0.6 to 1.1 eV too narrow, and can close."], "caution": "Some of these results are doubtful; see the notes after them.", "values": {"gap_slope_with_pressure_meV_per_GPa": 5.3, "gap_slope_with_log_volume_eV": -0.16, "least_direct_gap_slope_with_log_volume_eV": -0.68, "hydrostatic_bulk_modulus_GPa": 29.6}, "structure": {"cell": {"a": 6.046, "c": 11.919}, "sites": [["Na", "4e", 0, 0, 0.2925], ["Ag", "4c", 0, 0.5, 0], ["Ti", "2a", 0, 0, 0], ["S", "8i", 0.2131, 0.2131, 0.1148]], "relaxed_in": "r²SCAN+rVV10", "starting_structure": "a calculated one, made by putting other elements into a structure from the Materials Project or the Crystallography Open Database and relaxing it with the learned potential PET-OMat"}, "ground_state": {"method": "r²SCAN+rVV10", "program": "dft", "energy_above_hull_meV_per_atom": 27, "band_gap_eV": 1.91, "magnetic_order": "none"}, "notes_on_the_results": {"notes": ["With 2% less and more volume (steps of 0.02 in ln V), and the shape and atoms relaxed, the pressure changes by +0.61 and −0.57 GPa, which is a bulk modulus of 29.6 GPa. Each 1% of volume changes a by 0.12% and c by 0.76%.", "The r²SCAN+rVV10 gap changes by +3 meV when squeezed and by −3 meV when stretched, so dE/d ln V is −0.16 eV and dE/dP is 5.3 meV per GPa.", "The least direct gap changes by +14 meV when squeezed and by −13 meV when stretched, so its dE/d ln V is −0.68 eV and its dE/dP is 23.0 meV per GPa.", "In this method a strain lowers the structure's energy, so it is mechanically unstable, and these results are for it with its symmetry kept.", "A slope of under 1 eV in the volume is within the method's error, so even its sign is unsure."]}, "run_times": {"this_property": ["r²SCAN+rVV10 relaxation in a fixed cell, 5 runs (9 atoms, 200 k-points): from 5 s (1 step) to 19 s (4 steps) on 16 vCPUs, summing to 50 s.", "r²SCAN+rVV10 single point with band energies, 3 runs (9 atoms, 75 k-points): from 7 s (bands at 32 k-points) to 8 s (bands at 38 k-points) on 4 vCPUs (AMD EPYC), summing to 23 s.", "Together these used 15 vCPU-minutes."]}}